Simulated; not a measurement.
{"material": "amorphous SiO₂/largely crystalline HfO₂ with an oxide layer of 50% Lu and 50% Sr", "family": "dipole layers between amorphous silica and largely crystalline hafnia", "design": {"dopant": "Sr", "codopant": "Lu", "share": 50}, "added_cations_1e14_per_cm2": {"Lu": 3.63, "Sr": 3.63}, "method": "Learned potentials made this structure. NEP89 quenched the two films, and PET-MAD relaxed them, and then, with every mass set to 25 u, melted the middle of the stack at 5000 K, held it at 3200 K for 4.5 ps, cooled it to 1400 K in 9 ps and then to 100 K, and relaxed it. r²SCAN at 500 eV (PAW, Γ point, dipole correction) then relaxed it for up to 12 steps, towards 0.12 eV/Å. Atoms tagged 0 stayed where the potentials put them, and those tagged 2 moved as one body. The undoped stacks' and crystalline oxides' values were calculated beforehand in the DFT code, with the same PAW files. A threshold shift is the vacuum step of a blank, which is the same stack with a layer of HfO₂, less this stack's.", "check_against_measurements": "This method missed its check: for six elements, differences between mean shifts were 0.32 V off, where 0.25 was allowed and predicting no change gives 0.44. That supports a large change's direction, and not its size. The other quantities are unchecked. No measured shift was compared for Lu. Measured with Sr alone, in other stacks: the most negative of five caps of unknown dose (Kirsch et al., Applied Physics Letters, 2008), whose shifts were 0.25 to 0.6 V in size (Sivasubramani et al., VLSI Symposium 2007).", "limits": "There is no silicon channel, gate metal or fixed charge, and the layer was put at the interface by hand. The potentials have no explicit long-range electrostatics. PET-MAD's energies favour large dipoles more than r²SCAN's do, so it probably exaggerates differences between layers. The slab's free faces can set its gap. The melt's height is fixed by an assumed volume for each oxide, which the added thickness mostly repeats.", "note": "This is one small glass. Its step scatters from glass to glass by 0.6 to 1.2 V, depending on the layer, so only the mean of many is a prediction. A state's shares are as the DFT code divides it among the atoms, and another division would give other shares.", "zero_of_the_shifts": "The blank only adds HfO₂ to HfO₂, which should shift nothing, yet its vacuum step lies 0.26 ± 0.05 V from that of the stack with no layer, for an unknown cause. So the zero of these shifts is unsure by about that much, and those from the blank were mostly more negative than the measured ones.", "threshold_shift_of_all_cells_V": {"mean": -0.801, "standard_error": 0.08, "cells": 128, "mean_from_the_stack_with_no_layer": -0.537}, "r2SCAN": {"vacuum_step_hafnia_less_silica_eV": 0.028, "slab_gap_eV": 3.627, "highest_filled_state_shares": {"O": 0.87, "Si": 0.0, "Hf": 0.02, "Lu": 0.09, "Sr": 0.01}, "lowest_empty_state_shares": {"O": 0.65, "Si": 0.29, "Hf": 0.0, "Lu": 0.01, "Sr": 0.05}, "threshold_shift_V": -1.85, "largest_force_left_eV_per_angstrom": 0.054, "dopants": {"Lu": {"effective_coordination_number": 4.59, "oxygen_bond_angstrom": 2.16, "share_of_its_oxygens_on_Si": 0.53, "share_of_its_oxygens_on_Hf": 0.47}, "Sr": {"effective_coordination_number": 5.09, "oxygen_bond_angstrom": 2.536, "share_of_its_oxygens_on_Si": 0.44, "share_of_its_oxygens_on_Hf": 0.56}}, "Si_O_Si_bridges": 42, "oxygens_on_one_Si": 12, "O_O_bonds": 0}, "structure_from_the_learned_potentials": {"cell_angstrom": [10.5, 10.5, 29.0], "elements": "O O Si O O O O O O Si Si Si Si O O Si O Si O O O Si Si O O Si O O Si O O O O Si O Si Si O O Si O O O O O O O O Si O O O Si O O O O Si Si Si Si O Si Si O O O O O Si O O Hf O O Hf O Hf Hf O O O Hf Hf O O Hf O Hf O Hf O O O Hf O Hf O O O O O Hf O O O O O O O O O O O O O O O O Hf O O Hf Hf O O O Hf O O Hf Hf O O O Hf O O Hf Hf O Hf Hf Hf O Lu O O O O O Lu Sr O O O Sr Sr Sr Lu Lu O", "tags": "110010010100100011101110111010101001111001101001011001010110000100111010212121212121211122222212111112212222111211112111111211222211222212212122111111111111111111", "positions_angstrom": [[10.368, 3.733, 12.172], [4.434, 9.018, 9.832], [0.344, 5.976, 6.245], [9.718, 9.804, 5.434], [3.536, 3.876, 9.996], [4.152, 6.838, 7.932], [7.251, 0.693, 5.318], [1.678, 5.079, 11.116], [0.529, 8.757, 7.552], [5.017, 10.491, 10.285], [0.458, 9.596, 8.925], [3.5, 6.407, 6.505], [6.712, 6.884, 12.255], [6.832, 5.11, 6.795], [0.654, 3.058, 7.977], [5.507, 4.121, 6.664], [6.651, 10.419, 9.826], [0.32, 5.29, 11.959], [8.058, 5.924, 9.096], [6.113, 8.684, 7.938], [1.555, 2.394, 10.394], [4.762, 2.953, 9.59], [8.833, 7.031, 10.038], [4.323, 5.068, 6.048], [2.866, 8.509, 12.201], [1.528, 9.474, 12.049], [2.898, 3.161, 12.544], [5.189, 3.599, 8.172], [0.446, 2.12, 9.3], [5.562, 2.706, 5.792], [7.567, 7.54, 10.958], [8.28, 10.356, 7.521], [4.383, 1.334, 9.649], [6.818, 10.139, 8.205], [4.544, 0.043, 5.402], [7.982, 9.154, 16.512], [2.401, 3.612, 11.118], [4.841, 10.43, 11.893], [9.504, 8.512, 9.544], [5.759, 1.071, 5.955], [3.595, 9.379, 7.552], [8.342, 5.971, 18.069], [6.145, 5.397, 12.022], [9.48, 6.137, 7.175], [8.916, 8.853, 17.908], [8.721, 3.647, 7.526], [3.735, 7.748, 5.543], [1.233, 9.514, 10.359], [0.486, 8.895, 5.918], [9.516, 2.238, 10.102], [9.845, 6.212, 11.0], [1.92, 6.02, 6.723], [4.563, 8.34, 8.356], [9.099, 1.335, 12.545], [1.916, 9.595, 5.474], [5.881, 3.071, 10.73], [0.292, 7.362, 5.349], [4.346, 9.002, 12.678], [6.349, 3.779, 12.119], [8.717, 0.44, 6.05], [3.476, 9.358, 5.924], [0.119, 4.393, 5.766], [10.071, 3.192, 6.761], [9.238, 2.677, 11.701], [9.642, 1.796, 6.048], [0.574, 0.648, 8.548], [1.95, 0.332, 12.784], [10.203, 1.299, 16.224], [0.158, 8.865, 12.716], [8.234, 5.179, 7.662], [0.485, 5.947, 13.405], [5.866, 0.78, 7.551], [6.678, 6.068, 22.155], [6.782, 8.68, 19.599], [4.929, 7.182, 21.864], [6.544, 7.114, 18.4], [6.676, 4.695, 23.627], [4.857, 4.375, 19.442], [1.43, 3.405, 23.255], [4.882, 8.41, 17.934], [3.18, 4.696, 23.626], [6.573, 0.651, 19.995], [8.429, 8.655, 23.251], [3.18, 2.058, 17.184], [1.431, 9.91, 21.668], [10.256, 0.317, 19.938], [8.428, 4.604, 19.593], [6.788, 3.407, 19.28], [3.177, 6.068, 22.153], [3.178, 9.945, 23.627], [10.179, 0.822, 22.151], [10.178, 4.698, 23.628], [3.179, 2.255, 23.682], [6.679, 7.505, 23.68], [1.668, 9.901, 19.639], [1.43, 4.659, 21.671], [10.233, 6.939, 17.971], [10.173, 5.929, 19.969], [4.873, 5.935, 18.109], [5.741, 3.123, 13.462], [4.682, 6.01, 15.117], [8.427, 4.66, 21.672], [8.429, 3.404, 23.255], [1.647, 0.567, 18.016], [10.179, 2.257, 23.679], [3.178, 7.504, 23.678], [4.929, 1.933, 21.865], [10.179, 7.508, 23.679], [3.447, 3.211, 15.418], [10.413, 7.027, 16.032], [6.998, 7.837, 16.462], [8.427, 9.909, 21.667], [7.108, 10.487, 16.752], [10.07, 3.419, 19.34], [2.83, 7.708, 16.409], [1.085, 8.32, 18.516], [8.428, 7.184, 21.864], [3.122, 5.814, 19.997], [4.867, 3.301, 17.599], [6.524, 1.877, 17.838], [3.264, 8.601, 19.802], [8.47, 1.341, 18.445], [10.472, 1.761, 18.047], [6.678, 0.819, 22.155], [3.257, 0.562, 20.123], [4.755, 0.783, 17.977], [10.178, 9.948, 23.621], [1.43, 8.655, 23.251], [4.928, 9.906, 21.67], [1.43, 1.936, 21.864], [8.292, 10.141, 19.521], [1.503, 4.394, 19.438], [4.93, 4.657, 21.669], [6.679, 2.255, 23.681], [6.679, 9.946, 23.626], [4.929, 8.652, 23.254], [1.49, 5.785, 17.938], [8.428, 1.936, 21.864], [3.178, 0.819, 22.155], [3.094, 7.217, 18.358], [1.428, 7.185, 21.863], [4.902, 9.889, 19.466], [10.178, 6.07, 22.155], [4.93, 3.404, 23.253], [1.468, 3.15, 17.663], [5.355, 4.074, 15.444], [3.182, 3.304, 19.573], [6.668, 5.85, 20.057], [7.013, 2.83, 16.201], [7.941, 3.583, 11.979], [7.725, 7.066, 13.467], [3.433, 1.55, 13.772], [1.179, 9.756, 15.888], [5.437, 7.87, 12.335], [4.448, 9.454, 14.201], [8.906, 9.305, 15.191], [8.318, 1.361, 14.88], [2.148, 5.495, 15.332], [8.596, 9.798, 11.559], [9.653, 7.486, 14.118], [4.823, 7.986, 15.709], [2.928, 0.792, 15.69]]}, "structure_after_r2SCAN": {"cell_angstrom": [10.5, 10.5, 29.0], "elements": "O O Si O O O O O O Si Si Si Si O O Si O Si O O O Si Si O O Si O O Si O O O O Si O Si Si O O Si O O O O O O O O Si O O O Si O O O O Si Si Si Si O Si Si O O O O O Si O O Hf O O Hf O Hf Hf O O O Hf Hf O O Hf O Hf O Hf O O O Hf O Hf O O O O O Hf O O O O O O O O O O O O O O O O Hf O O Hf Hf O O O Hf O O Hf Hf O O O Hf O O Hf Hf O Hf Hf Hf O Lu O O O O O Lu Sr O O O Sr Sr Sr Lu Lu O", "tags": "110010010100100011101110111010101001111001101001011001010110000100111010212121212121211122222212111112212222111211112111111211222211222212212122111111111111111111", "positions_angstrom": [[10.36, 3.812, 12.118], [4.437, 9.036, 9.821], [0.344, 5.976, 6.245], [9.718, 9.804, 5.434], [3.524, 3.9, 9.945], [4.152, 6.838, 7.932], [7.251, 0.693, 5.318], [1.636, 5.126, 10.97], [0.529, 8.757, 7.552], [5.014, 10.52, 10.239], [0.458, 9.596, 8.925], [3.5, 6.407, 6.505], [6.717, 6.936, 12.197], [6.832, 5.11, 6.795], [0.654, 3.058, 7.977], [5.507, 4.121, 6.664], [6.65, 10.447, 9.813], [0.329, 5.363, 11.885], [8.058, 5.966, 9.072], [6.113, 8.684, 7.938], [1.561, 2.404, 10.378], [4.735, 2.953, 9.569], [8.826, 7.102, 10.003], [4.323, 5.068, 6.048], [2.914, 8.548, 12.175], [1.59, 9.535, 11.992], [2.869, 3.299, 12.499], [5.189, 3.599, 8.172], [0.455, 2.12, 9.286], [5.562, 2.706, 5.792], [7.547, 7.606, 10.892], [8.28, 10.356, 7.521], [4.349, 1.342, 9.594], [6.818, 10.139, 8.205], [4.544, 0.043, 5.402], [8.134, 9.425, 16.331], [2.374, 3.673, 11.055], [4.858, 10.512, 11.841], [9.511, 8.593, 9.538], [5.759, 1.071, 5.955], [3.595, 9.379, 7.552], [8.508, 6.281, 17.904], [6.102, 5.47, 11.909], [9.48, 6.137, 7.175], [9.12, 9.159, 17.691], [8.721, 3.647, 7.526], [3.735, 7.748, 5.543], [1.311, 9.517, 10.308], [0.486, 8.895, 5.918], [9.512, 2.322, 10.024], [9.842, 6.295, 10.954], [1.92, 6.02, 6.723], [4.563, 8.34, 8.356], [9.064, 1.438, 12.435], [1.916, 9.595, 5.474], [5.867, 3.06, 10.691], [0.292, 7.362, 5.349], [4.374, 9.096, 12.638], [6.353, 3.856, 12.019], [8.717, 0.44, 6.05], [3.476, 9.358, 5.924], [0.119, 4.393, 5.766], [10.071, 3.192, 6.761], [9.227, 2.78, 11.603], [9.642, 1.796, 6.048], [0.574, 0.648, 8.548], [2.05, 0.392, 12.713], [10.421, 1.569, 16.056], [0.212, 8.945, 12.643], [8.234, 5.179, 7.662], [0.542, 6.035, 13.316], [5.866, 0.78, 7.551], [6.854, 6.396, 21.969], [6.981, 9.0, 19.404], [5.105, 7.51, 21.678], [6.714, 7.414, 18.245], [6.853, 5.024, 23.441], [5.027, 4.69, 19.271], [1.607, 3.733, 23.069], [5.04, 8.693, 17.789], [3.356, 5.024, 23.44], [6.75, 0.97, 19.793], [8.605, 8.983, 23.064], [3.341, 2.301, 17.043], [1.608, 10.238, 21.482], [10.431, 0.631, 19.744], [8.599, 4.909, 19.419], [6.958, 3.725, 19.125], [3.354, 6.396, 21.966], [3.354, 10.274, 23.441], [10.355, 1.15, 21.965], [10.355, 5.026, 23.441], [3.355, 2.583, 23.495], [6.855, 7.833, 23.494], [1.845, 10.207, 19.469], [1.606, 4.988, 21.485], [10.405, 7.236, 17.837], [10.332, 6.26, 19.796], [5.054, 6.229, 17.903], [5.774, 3.189, 13.366], [4.811, 6.193, 14.894], [8.603, 4.988, 21.486], [8.605, 3.732, 23.068], [1.823, 0.862, 17.846], [10.355, 2.585, 23.493], [3.354, 7.832, 23.491], [5.105, 2.261, 21.678], [10.355, 7.836, 23.492], [3.583, 3.425, 15.287], [10.582, 7.27, 15.894], [7.16, 8.105, 16.294], [8.603, 10.238, 21.481], [7.295, 10.771, 16.609], [10.238, 3.742, 19.161], [2.986, 7.91, 16.248], [1.264, 8.622, 18.343], [8.604, 7.512, 21.677], [3.306, 6.124, 19.814], [5.028, 3.584, 17.446], [6.692, 2.184, 17.703], [3.432, 8.912, 19.645], [8.652, 1.674, 18.263], [10.659, 2.061, 17.875], [6.855, 1.147, 21.968], [3.429, 0.877, 19.928], [4.939, 1.066, 17.801], [10.354, 10.276, 23.434], [1.606, 8.983, 23.065], [5.105, 10.234, 21.484], [1.606, 2.264, 21.678], [8.474, 10.465, 19.321], [1.675, 4.686, 19.279], [5.106, 4.986, 21.483], [6.856, 2.583, 23.494], [6.856, 10.274, 23.44], [5.106, 8.98, 23.067], [1.647, 6.073, 17.791], [8.605, 2.264, 21.677], [3.355, 1.147, 21.969], [3.249, 7.514, 18.214], [1.605, 7.513, 21.676], [5.076, 10.188, 19.294], [10.354, 6.398, 21.969], [5.106, 3.732, 23.067], [1.651, 3.447, 17.502], [5.49, 4.285, 15.318], [3.357, 3.619, 19.424], [6.831, 6.168, 19.88], [7.21, 3.135, 16.068], [7.947, 3.723, 11.842], [7.776, 7.062, 13.38], [3.582, 1.708, 13.672], [1.343, 9.963, 15.73], [5.498, 7.986, 12.325], [4.493, 9.602, 14.136], [8.976, 9.53, 14.942], [8.515, 1.654, 14.785], [2.267, 5.673, 15.215], [8.548, 9.831, 11.682], [9.709, 7.583, 14.039], [4.976, 8.13, 15.58], [3.089, 1.0, 15.571]]}, "run_times": ["melt and quench of 2 cells with the learned potential PET-MAD, 64 runs (162 atoms): 1,963 to 6,374 s each on 4 vCPUs (AMD EPYC, Intel Xeon).", "r²SCAN relaxation, 128 runs (162 atoms): 132 to 959 s each on 16 vCPUs (AMD EPYC, Intel Xeon).", "HSE06 single point, 4 runs (162 atoms): 443 to 1,154 s each on 16 vCPUs (AMD EPYC, Intel Xeon)."]}